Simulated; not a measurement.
{"formula": "BiMnSe2", "space_group": "R-3m", "property": "optical response and colour of a metal", "method": {"name": "r²SCAN+rVV10", "program": "dft", "known_error": "In our tests on 21 metals, its reflectance near 633 nm missed the measured one by 4 percentage points in the median, but by 19 to 28 in copper, TiN and AuAl₂, and in an earlier test by 38 in VN."}, "notes": ["The spectrum is that of independent particles, without local fields or spin–orbit coupling. The free electrons' damping isn't calculated, but taken as 0.1 eV. The transitions between bands are smeared by 0.1 eV, and their lifetimes, which would smooth peaks and dips, are left out.", "A reflectance is a flat surface's at normal incidence, and the colour is that of its mirror reflection in daylight. They and ε are means over polarisations. The film is free-standing and has that mean ε, and the sunlight is AM1.5G. The sphere is far smaller than the wavelength, and a value for a range is a mean over photon energy.", "These are the figures of the magnetic order that is given, and can change much with that order. The plasma energy and colour can be far off if the moments are false.", "The lowest plasmon is taken as the first energy at which ε₁ rises through zero with an ε₂ under 2, or under 5 if that zero is sharp. The strongest peak of energy loss can lie far higher. Over 8 eV ε₁ often grazes zero, so the plasmon can be many eV wide, and another zero could have counted. Its energy hasn't been tested against measurement.", "The remaining notes are on the crystal's structure and ground state.", "Without a U, r²SCAN+rVV10 can turn an insulating sulfide or selenide with moments into a metal, as r²SCAN did GaV₄S₈ in our tests, though most such metals had no gap in HSE06 either.", "r²SCAN+rVV10 can give a metal moments that are too large, or that the real one lacks, and can choose the wrong order."], "caution": "The crystal's structure or ground state is in some doubt; see the notes after the results.", "structure": {"cell": {"a": 3.64, "c": 25.953}, "sites": [["Bi", "3a", 0, 0, 0], ["Mn", "3b", 0, 0, 0.5], ["Se", "6c", 0, 0, 0.1116]], "relaxed_in": "r²SCAN+rVV10", "starting_structure": "a calculated one from the Alexandria database"}, "values": {"unscreened_plasma_energy_of_free_electrons_eV": 4.94, "least_unscreened_plasma_energy_over_polarisations_eV": 3.53, "polarisation_of_plasmon_and_onset": "across c", "lowest_plasmon_eV": 17.88, "interband_onset_eV": null, "reflectance_percent": {"450 nm": 46, "550 nm": 45, "633 nm": 45, "650 nm": 46}, "permittivity_at_633_nm": {"ε1": 1.3, "ε2": 11}, "interband_ε2": {"0.5 eV": 46, "0.75 eV": 34, "1 eV": 16, "1.25 eV": 12, "1.5 eV": 11, "2 eV": 11, "3 eV": 11, "5 eV": 4.2}, "colour_CIELAB": {"L*": 73, "a*": 0, "b*": -1, "C*": 1}, "sunlight_absorbed_by_an_opaque_piece_percent": 42, "daylight_through_a_10_nm_film_percent": 35, "width_of_hyperbolic_range_eV": 0.0, "absorption_of_a_small_sphere_in_water_um2_per_um3": {"400 to 700 nm": 22, "700 to 1350 nm": 7.9}, "mean_interband_ε2_from_800_to_2500_nm": 22}, "ground_state": {"method": "r²SCAN+rVV10", "program": "dft", "energy_above_hull_meV_per_atom": 123, "magnetic_order": "ferromagnetic"}, "notes_on_the_results": {"notes": ["The free electrons' plasma energy is 4.94 eV (5.5 across c and 3.5 along c). The plasmon is given for light polarised across c, where the crystal conducts best. That polarisation's ε₁ first rises through zero at 5.23 eV, but with an ε₂ of 2.8 that is too damped to count as a plasmon. With such a loss a zero counts only if its width is under a fifth of its energy, and this one's width is 2.77 eV. The lowest zero that is sharp, or has little loss, is the plasmon at 17.88 eV.", "Up to 8 eV, the mean ε₂ of the transitions between bands has a local peak of 12 at 2.4 eV. For light polarised across c, the ε₂ of the transitions between bands is already over 1 at 0.3 eV, the lowest energy that is looked at, so no onset is given. A clear window, in which it stays under 1 just above the plasmon, is looked for only where the plasmon lies under 5 eV.", "At 633 nm, by axis, ε is −2.0 + 8.8i across c and 8.0 + 15i along c. Depending on the polarisation, it reflects 46% across c and 43% along c, a contrast of 2 points by the unrounded values.", "Between 0.5 and 5 eV, a small sphere of it in water absorbs with its most prominent peak at 4.65 eV, where its cross-section for each volume is 88 μm² per μm³ and ε is −1.2 + 3.7i for the polarisation that absorbs most. The sphere's plasmon needs ε₁ near −3.5 and a small ε₂.", "From 5.24 eV to 8 eV, the highest that is looked at, ε₁ is negative for one polarisation and positive for another, and that is the widest of several such stretches. But to count as hyperbolic it has to be larger in size than ε₂ in both, and no such range is 0.05 eV wide. Within that stretch it comes nearest at 7.60 eV, where ε is 1.8 + 3.3i across c and −2.7 + 4.0i along c.", "The remaining notes are on the crystal's structure and ground state.", "The Mn ions lie on a symmetry axis and, by a rough count from the net moment, may have their d level partly filled, and no run started from a Jahn–Teller distortion that alternates from ion to ion. So r²SCAN+rVV10 could have missed a gap that needs such a distortion, or an order of the orbitals or charges."]}, "run_times": {"this_property": ["r²SCAN+rVV10 single point with independent-particle optics (4 atoms, 3,136 k-points, 69 bands, k·p interpolation between the k-points, spin-polarised): 72 s on 16 vCPUs (AMD EPYC)."]}}